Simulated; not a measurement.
{"property": "formation energy and charge levels of a defect in a 2D semiconductor or insulator", "host": "monolayer WS₂ (2H) under 2% biaxial compression", "formula": "WS2", "defect": "H on a site of S", "symbol": "H_S", "series": ["Atoms on a site of S, in monolayer WS₂ under 2% biaxial compression, with what is put in changing", "H_S in monolayer WS₂, with the biaxial strain changing"], "method": "Plane-wave PAW DFT in our DFT code, on a free-standing monolayer that repeats only in its plane, with no symmetry and no vibrations. r²SCAN+rVV10 made 59 rough relaxations in a cell of 48 sites at one k-point, from different sites, remade bonds, random moves and net spins, and from the lowest neutral shapes among 120 relaxations in a learned potential. The search had no starts from the learned potential PET-MAD. In 3,051 other cases its starts gave a neutral form over 0.1 eV (4% of a typical gap) below the other first starts' in 1.0%, and such a form of another defect in 2.4%. That test covered only neutral states. r²SCAN+rVV10 relaxed the lowest few at each charge in the main cell of 108 sites at Γ, and HSE06, which has no dispersion here, relaxed the lowest few of those, and each charge's shape at the next. r²SCAN+rVV10 also tried HSE06's lowest. rev-vdW-DF2 relaxed only r²SCAN+rVV10's lowest, or failing that HSE06's. Each of these three functionals has its own lattice, which is strained and held. Forces were brought under 0.025 eV/Å. The charges from −2 to +2 were tried. The screened hybrid is a single point on HSE06's structure. It is r²SCAN with a share of exact exchange that follows the sheet's calculated screening, from 7% at short range to 100% at long range. Spin–orbit coupling is only in the values that name it, which are single points with any moment along the normal. Each listed charge's lowest state in the main cell was tested by our DFT code's search for lower electronic states. A charged cell is corrected to a lone defect by our own form of the dielectric-slab correction (after Komsa and others, Phys. Rev. X 4, 031044), with r²SCAN+rVV10's static polarisabilities and the far atoms' potentials.", "lab_check_and_known_error": "This kind missed its lab check for levels, sites and ionisation energies, and passed it for the type of doping. The levels were measured by tunnelling in Mo and W dichalcogenides on substrates, while these sheets are free, and are themselves uncertain by 0.1 to 0.35 eV. With spin–orbit shifts added, HSE06's one-electron levels missed 21 measured depths by 0.30 eV on average (14% of the gap, against a mark of 10%), mostly by being shallower, and ordered 87% of clearly different pairs rightly. Its charge transition levels missed 12 by 0.29 eV (15%), the screened hybrid's by 0.27 (14%), and both ordered only 55% rightly. HSE06 had the measured type of doping in 24 of 26 cases, and the site, shape or spin in 10 of 14, some of them measured on thicker crystals, and two hosts' ionisation energies missed by 3% on average. Before doubtful measurements were set aside those were 25 of 29, 10 of 15 and, for three hosts, 6%. No formation energy was checked against a measurement. In r²SCAN+rVV10, and mostly in Mo and W dichalcogenides, a cell about twice as large moved formation energies and levels by 0.02 eV on average (under 1% of the mean energy or gap), though a shallow carrier's can move by 0.2. In that functional VASP repeated 49 formation energies to 0.02 eV on average (0.7% of their mean size), and 99 levels to under 0.01 eV (0.3% of the gap). In 59 cases from across this kind, a search with three times the starts found an HSE06 state that was over 0.1 eV lower (4% of a typical gap) at 10 of 195 charges, by up to 0.85 eV, though at none in a Mo or W dichalcogenide.", "definitions": "A defect counts as named while its guests stay near their sites and no other atom leaves its own by most of a bond. Other defects of the same atoms, such as swaps, weren't searched in full. Charge transition levels are thermodynamic, between the lowest shapes and spins found at each charge, and include the weakly screened energy of charging a sheet in vacuum. Of the band gaps, only the screened hybrid's and G₀W₀'s have that energy too, so a level just beyond another method's edge (a negative depth) can be inside a free sheet's gap. The screened hybrid's depths can be a few tenths of an eV too large, as its gap is mostly wider than G₀W₀'s and lacks spin–orbit coupling. A substrate or a dielectric would narrow the gap, and make donors and acceptors shallower. A carrier spreads over the cell if its mean weight on the outer half of the atoms is over 60% of that on all. A charge that is only such a carrier isn't counted, and a method that doesn't hold a charge has no value for its levels. A defect that is positive at mid-gap acts as a donor, and one that is negative as an acceptor, while a neutral one may still be a deep trap. There two charges are given where a level lies within 0.1 eV, and a neutral defect's spread carrier counts as given up. The screening length is 2π times the in-plane polarisability. One-electron levels are Kohn–Sham eigenvalues above that method's valence band, aligned by the far atoms with no charge correction. They're among the ten bands on either side of the last filled one, less those that spread over the cell. Without spin or spin–orbit coupling each holds two electrons. HSE06's solid reservoirs have r²SCAN+rVV10's cells, which are scaled to its own minimum unless they hold layers, chains or molecules. In a limit that is rich in one of the host's elements, the monolayer sets the other's, and no further compound is considered. A method in which the monolayer is unstable against its elements has no such limits. Heights count from the bent sheet, and nearest atoms are in Å from the defect's middle, with z along the normal. Moments are Hirshfeld's. A small v is a vacancy.", "notes": ["At the charge +2, r²SCAN+rVV10 didn't hold a further hole at the defect.", "In HSE06 the level to the charge -2 lies well inside the conduction band, and isn't listed."], "host_values": {"lattice_constants_Å": {"HSE06": [3.096], "r²SCAN+rVV10": [3.107], "rev-vdW-DF2": [3.11]}, "bonds_in_HSE06_Å": {"W–S": [2.39]}, "band_gap_eV": {"HSE06": 2.55, "screened hybrid": 3.12, "r²SCAN+rVV10": 2.11, "rev-vdW-DF2": 1.87, "r²SCAN+rVV10 with spin–orbit coupling": 1.76}, "valence_band_from_the_vacuum_eV": {"HSE06": -6.03, "screened hybrid": -6.36, "r²SCAN+rVV10": -5.87, "rev-vdW-DF2": -5.84, "r²SCAN+rVV10 with spin–orbit coupling": -5.65}, "static_screening_length_in_r²SCAN+rVV10_Å": 36.9, "formation_energy_eV_per_formula_unit": {"HSE06": -2.7, "r²SCAN+rVV10": -2.5, "rev-vdW-DF2": -2.45}}, "formation_energy_when_neutral_eV": {"from H₂ gas and α-S": {"HSE06": 2.62, "r²SCAN+rVV10": 2.62, "rev-vdW-DF2": 2.61}, "on the two limits": "They are lower bounds, since a guest's own compounds with the host's elements may form first, which can raise them by several eV.", "W-rich, with H from H₂ gas": {"HSE06": 1.27, "r²SCAN+rVV10": 1.37, "rev-vdW-DF2": 1.38}, "S-rich, with H from H₂ gas": {"HSE06": 2.62, "r²SCAN+rVV10": 2.62, "rev-vdW-DF2": 2.61}}, "charge_with_the_Fermi_level_at_mid_gap": {"HSE06": "0", "screened hybrid": "0", "r²SCAN+rVV10": "0", "rev-vdW-DF2": "0"}, "charges_stable_within_the_gap": {"HSE06": [1, 0, -1], "screened hybrid": [1, 0, -1]}, "charge_transition_levels": [{"transition": "(+1/0)", "from_the_vacuum_eV": {"HSE06": -5.26, "screened hybrid": -5.29, "r²SCAN+rVV10": -5.29, "rev-vdW-DF2": -5.33, "r²SCAN+rVV10 with spin–orbit coupling": -5.29}, "above_the_valence_band_eV": {"HSE06": 0.77, "screened hybrid": 1.07, "r²SCAN+rVV10": 0.57, "rev-vdW-DF2": 0.51, "r²SCAN+rVV10 with spin–orbit coupling": 0.36}, "below_the_conduction_band_eV": {"HSE06": 1.78, "screened hybrid": 2.06, "r²SCAN+rVV10": 1.54, "rev-vdW-DF2": 1.36, "r²SCAN+rVV10 with spin–orbit coupling": 1.4}}, {"transition": "(0/-1)", "from_the_vacuum_eV": {"HSE06": -4.14, "screened hybrid": -4.16, "r²SCAN+rVV10": -4.16, "rev-vdW-DF2": -4.19, "r²SCAN+rVV10 with spin–orbit coupling": -4.13}, "above_the_valence_band_eV": {"HSE06": 1.9, "screened hybrid": 2.2, "r²SCAN+rVV10": 1.71, "rev-vdW-DF2": 1.66, "r²SCAN+rVV10 with spin–orbit coupling": 1.52}, "below_the_conduction_band_eV": {"HSE06": 0.65, "screened hybrid": 0.93, "r²SCAN+rVV10": 0.4, "rev-vdW-DF2": 0.22, "r²SCAN+rVV10 with spin–orbit coupling": 0.24}}], "agreement_of_the_methods": "HSE06, r²SCAN+rVV10 and rev-vdW-DF2 agree on the sign of the formation energy from the elements, and span 0.01 eV, or 0% of the largest. HSE06, screened hybrid, r²SCAN+rVV10 and rev-vdW-DF2 agree on its charge at mid-gap. From the vacuum, the 4 functionals' (+1/0) levels span 0.07 eV, or 3% of HSE06's gap. From the vacuum, the 4 functionals' (0/-1) levels span 0.05 eV, or 2% of HSE06's gap.", "states": [{"charge": 1, "method": "HSE06", "net_spin_μB": 0, "structure": "One H lies 0.61 Å inwards from a site of S, with 3 W at 2.02 Å.", "Bader_charges_e": ["H -0.42"], "one_electron_levels_in_the_gap_eV": {"HSE06": ["1.46 (×2): empty, 57% on W, 32% on S, 10% on H"], "r²SCAN+rVV10 with spin–orbit coupling": ["0.75 (×2): empty", "0.91 (×2): empty"]}, "charge_correction_eV": 0.81, "nearest_atoms": ["H 0.00 0.00 0.90", "W -1.51 0.87 -0.11", "W 1.51 0.87 -0.11", "W 0.00 -1.75 -0.11", "S 0.00 0.00 -1.73", "S 3.02 0.00 1.52", "S -1.51 2.61 1.52", "S 1.51 -2.62 1.52", "S 1.51 2.61 1.52", "S -3.02 0.00 1.52", "S -1.51 -2.62 1.52", "W 0.00 3.54 -0.06", "W -3.06 -1.77 -0.06", "W 3.07 -1.77 -0.06"]}, {"charge": 0, "method": "HSE06", "net_spin_μB": 1, "structure": "One H lies 0.64 Å inwards from a site of S, with 3 W at 1.96 (×2) and 2.10 Å.", "largest_moments_μB": ["W 0.48", "W 0.14", "W 0.10"], "Bader_charges_e": ["H -0.41"], "one_electron_levels_in_the_gap_eV": {"HSE06": ["0.85: up, filled, 58% on W, 32% on S, 10% on H", "1.82: up, empty, 58% on W, 32% on S, 10% on H", "1.96 (×2): down, empty, 57% on W, 34% on S, 10% on H"], "r²SCAN+rVV10 with spin–orbit coupling": ["0.69: filled", "1.20 (×2): empty", "1.38: empty"]}, "nearest_atoms": ["H 0.00 0.00 0.86", "W -0.01 -1.71 -0.11", "W -1.49 0.83 -0.12", "W 1.59 0.90 -0.17", "S 0.04 0.02 -1.75", "S -1.47 2.60 1.51", "S 1.53 -2.58 1.51", "S 1.56 2.62 1.49", "S 3.06 0.03 1.50", "S -1.50 -2.59 1.52", "S -2.99 -0.01 1.52", "W -3.05 -1.77 -0.07", "W 0.04 3.55 -0.07", "W 3.11 -1.75 -0.07"]}, {"charge": -1, "method": "HSE06", "net_spin_μB": 2, "structure": "One H lies 0.69 Å inwards from a site of S, with 3 W at 2.00 Å.", "largest_moments_μB": ["W 0.51", "W 0.51", "W 0.51"], "Bader_charges_e": ["H -0.39"], "one_electron_levels_in_the_gap_eV": {"HSE06": ["1.21 (×2): up, filled, 58% on W, 31% on S, 10% on H", "2.41 (×2): down, empty, 54% on W, 39% on S, 7% on H"], "r²SCAN+rVV10 with spin–orbit coupling": ["0.98: filled", "1.14: filled", "1.62: empty"]}, "charge_correction_eV": 0.82, "nearest_atoms": ["H 0.00 0.00 0.80", "W 1.52 0.88 -0.15", "W -0.01 -1.76 -0.15", "W -1.53 0.88 -0.15", "S -0.01 0.00 -1.76", "S -1.51 2.60 1.50", "S 1.50 -2.61 1.50", "S 3.00 0.01 1.50", "S 1.50 2.60 1.50", "S -3.01 0.00 1.50", "S -1.51 -2.61 1.50", "W 3.07 -1.77 -0.08", "W -0.01 3.55 -0.08", "W -3.08 -1.77 -0.08"], "next_states_found": [{"higher_by_eV": {"HSE06": 0.05}, "net_spin_μB": 0, "structure": "One H lies 0.64 Å inwards and 0.33 Å sideways from a site of S, with 3 W at 1.81, 2.13 and 2.16 Å."}]}], "run_times": ["r²SCAN+rVV10 single point in our DFT code (48 atoms): 15 s on 4 vCPUs (AMD EPYC).", "r²SCAN+rVV10 rough relaxations of the search, up to eight in turn, in our DFT code, 17 runs (48 atoms): 22 to 1,441 s each on 4 vCPUs (AMD EPYC 9755).", "relaxations with a learned potential, and not DFT (48 atoms): 6 s on one shared H100.", "r²SCAN+rVV10 single point in our DFT code, 6 runs (108 atoms): 55 to 136 s each on 16 vCPUs (AMD EPYC 9755, Intel Xeon, Intel Xeon 6975P-C).", "r²SCAN+rVV10 relaxation in our DFT code, 6 runs (108 atoms): 64 to 402 s each on 16 vCPUs (AMD EPYC 9755, Intel Xeon 6975P-C, Intel Xeon Platinum 8259CL).", "HSE06 single point in our DFT code (108 atoms): 150 s on 16 vCPUs (AMD EPYC).", "HSE06 relaxation in our DFT code, 8 runs (108 atoms): 14 to 46 s each on one H100.", "HSE06 search for a lower electronic state in our DFT code, 5 runs (108 atoms): 36 to 68 s each on one H100.", "r²SCAN+rVV10 search for a lower electronic state in our DFT code, 5 runs (108 atoms): 295 to 530 s each on 16 vCPUs (AMD EPYC 9755, Intel Xeon 6975P-C).", "screened hybrid single point in our DFT code (108 atoms): 30 s on one H100.", "screened hybrid single point with a search for a lower electronic state in our DFT code, 4 runs (108 atoms): 48 to 112 s each on one H100.", "rev-vdW-DF2 single point in our DFT code (108 atoms): 76 s on 16 vCPUs (Intel Xeon).", "rev-vdW-DF2 relaxation with a search for a lower electronic state in our DFT code, 4 runs (108 atoms): 91 to 347 s each on 16 vCPUs (AMD EPYC 9755, Intel Xeon 6975P-C).", "r²SCAN+rVV10 spin–orbit single point in our DFT code (108 atoms): 12 s on one H100.", "r²SCAN+rVV10 spin–orbit single point with a search for a lower electronic state in our DFT code, 4 runs (108 atoms): 19 to 69 s each on one H100."]}